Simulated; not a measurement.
{"formula": "W2SeS3", "space_group": "P-6m2", "property": "Raman spectrum", "method": {"name": "harmonic modes at Γ, from force constants by displacements in r²SCAN+rVV10, and Born charges and Raman tensors by perturbation theory in r²SCAN, with Placzek's formula for a powder's areas at 532 nm and 300 K, off resonance", "program": "The DFT code, with our own scripts for the modes, their symmetries and their areas", "known_error": "In our tests on 40 insulators, half of 110 measured Raman lines were met within 1.4%, and nine in ten within 7%; the line of largest area was the one that is measured strongest in 8 of 10 crystals (whose spectra we took from memory), and no efficiency was set against a measured one."}, "notes": ["Strongest means of largest area. Widths aren't calculated, and a narrow line may stand taller.", "Only a few kinds of bond are examined in naming a mode's motion, so it may also stretch others.", "Polar modes are given at their transverse frequencies, with only the Raman area that is scattered within about 15 cm⁻¹ of those. Their longitudinal and oblique waves scatter at other frequencies, and are left out of the lines, the total and the shares.", "The values leave out spin–orbit coupling.", "The remaining notes are on the crystal's structure and ground state.", "With spin–orbit coupling a gap in r²SCAN+rVV10 is usually too narrow, so it needn't be nearer the real one than the gap without."], "caution": "Some of these results are doubtful; see the notes after them.", "values": {"lines_allowed_by_symmetry": 16, "strongest_line_cm-1": 352, "strongest_line_percent_of_area": 33, "strongest_line_efficiency_1e-9_per_cm_per_sr": 1400, "total_efficiency_1e-9_per_cm_per_sr": 4300, "lines": [{"frequency_cm-1": 16, "symmetry": "E′", "area_percent_of_strongest": null, "kinetic_energy_and_motion": "W 64%, Se 24%"}, {"frequency_cm-1": 18, "symmetry": "E″", "area_percent_of_strongest": null, "kinetic_energy_and_motion": "W 74%, S 26%"}, {"frequency_cm-1": 24, "symmetry": "E′", "area_percent_of_strongest": null, "kinetic_energy_and_motion": "W 71%, S 21%"}, {"frequency_cm-1": 31, "symmetry": "A1′", "area_percent_of_strongest": null, "kinetic_energy_and_motion": "W 75%, S 25%"}, {"frequency_cm-1": 178, "symmetry": "E″", "area_percent_of_strongest": "<1", "kinetic_energy_and_motion": "Se 100%; stretches W–Se"}, {"frequency_cm-1": 253, "symmetry": "E′", "area_percent_of_strongest": 10, "kinetic_energy_and_motion": "Se 54%, W 46%; stretches W–Se"}, {"frequency_cm-1": 255, "symmetry": "A1′", "area_percent_of_strongest": 78, "kinetic_energy_and_motion": "Se 100%; stretches W–Se"}, {"frequency_cm-1": 293, "symmetry": "E″", "area_percent_of_strongest": "<1", "kinetic_energy_and_motion": "S 100%; stretches W–S"}, {"frequency_cm-1": 294, "symmetry": "E′", "area_percent_of_strongest": "<1", "kinetic_energy_and_motion": "S 100%; stretches W–S"}, {"frequency_cm-1": 295, "symmetry": "E″", "area_percent_of_strongest": "<1", "kinetic_energy_and_motion": "S 100%; stretches W–S"}, {"frequency_cm-1": 351, "symmetry": "E′", "area_percent_of_strongest": 31, "kinetic_energy_and_motion": "S 74%, W 26%; stretches W–S"}, {"frequency_cm-1": 351, "symmetry": "E″", "area_percent_of_strongest": "<1", "kinetic_energy_and_motion": "S 74%, W 26%; stretches W–S"}, {"frequency_cm-1": 352, "symmetry": "E′", "area_percent_of_strongest": 100, "kinetic_energy_and_motion": "S 74%, W 26%; stretches W–S"}, {"frequency_cm-1": 420, "symmetry": "A1′", "area_percent_of_strongest": 3, "kinetic_energy_and_motion": "S 100%; stretches W–S"}, {"frequency_cm-1": 424, "symmetry": "A1′", "area_percent_of_strongest": 76, "kinetic_energy_and_motion": "S 100%; stretches W–S"}, {"frequency_cm-1": 435, "symmetry": "A1′", "area_percent_of_strongest": "<1", "kinetic_energy_and_motion": "S 75%, W 25%; stretches W–S"}], "optical_modes_by_where_symmetry_allows_them": {"Raman": "5A1′ + 5E″", "infrared": "6A2″", "Raman and infrared": "6E′"}, "mean_electronic_permittivity": 11.0}, "structure": {"cell": {"a": 3.2, "c": 25.322}, "sites": [["W", "1a", 0, 0, 0], ["W", "1b", 0, 0, 0.5], ["W", "2h", "1/3", "2/3", 0.2457], ["Se", "2h", "1/3", "2/3", 0.4328], ["S", "2g", 0, 0, 0.1844], ["S", "2g", 0, 0, 0.307], ["S", "2h", "1/3", "2/3", 0.0613]], "relaxed_in": "r²SCAN+rVV10", "starting_structure": "a calculated one from the Alexandria database"}, "ground_state": {"method": "r²SCAN+rVV10", "program": "dft", "energy_above_hull_meV_per_atom": 10, "magnetic_order": "none"}, "notes_on_the_results": {"notes": ["Its lines under 50 cm⁻¹ aren't counted among the strongest, in the shares or in the efficiencies. They lie close to the laser's own line, and their areas go nearly as the inverse square of an unsure frequency. As calculated, and in percent of the strongest line above 50 cm⁻¹, those areas are under 1 at 16, under 1 at 18, 14 at 24 and under 1 at 31 cm⁻¹.", "The line at 255 cm⁻¹ is 78% as strong as the strongest, so the calculation's error could make them change places.", "A spectrum might not resolve the strongest and the lines at 351.3 and 351.3 cm⁻¹. As one line, they would have an efficiency of 1892 × 10⁻⁹ per cm and steradian, but only vibrations that symmetry makes equal count as one line here.", "For the three strongest lines above 50 cm⁻¹, the sites with at least 15% of the kinetic energy are: S3 (56%) and W1 (19%) in the E′ line at 352 cm⁻¹; Se (100%) in the A1′ line at 255 cm⁻¹; S3 (50%), S2 (32%) and S1 (18%) in the A1′ line at 424 cm⁻¹. An element's sites are numbered in the structure's order.", "With a least direct gap of only 1.14 eV in r²SCAN+rVV10, the Raman strengths are rough, and in our test a gap of 1.2 eV gave ZnO the wrong strongest line. They grow fast as a gap narrows, so any error in the gap shows in them, and a laser of 2.33 eV that is near the real gap, or above it, gives other strengths, by resonance.", "The lowest frequency is too near zero to tell whether the crystal would distort, since for such a vibration a real one under 20 cm⁻¹ can't be told from an imaginary one.", "In its harmonic spectrum, by frozen waves, a mode at Γ or on the zone's boundary is too soft, beside the calculation's noise, to be sure of its frequency or that it's real.", "The remaining notes are on the crystal's structure and ground state.", "The crystal's relaxation began in space group P3m1 with 12 atoms in the primitive cell, and ended within 0.03 Å of the higher symmetry of space group P-6m2.", "At its size, the gap in r²SCAN+rVV10 is typically 20 to 40% too narrow, by our tests, and can be under half the real one."]}, "run_times": {"this_property": ["r²SCAN+rVV10 finite-difference Γ-point phonons with their ground state (12 atoms, 200 k-points): 1.9 min on 16 vCPUs (AMD EPYC).", "r²SCAN DFPT permittivity and Born charges with their ground state (12 atoms, 200 k-points, further k-points of its own for the field's response): 34 s on 16 vCPUs (AMD EPYC).", "r²SCAN DFPT Raman tensors and χ⁽²⁾ with their ground state (12 atoms, 49 k-points, 338-point k-mesh for the density and further k-points of its own for the field's response): 2.7 min on 16 vCPUs (AMD EPYC).", "Together these used 83 vCPU-minutes."]}}